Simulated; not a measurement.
{"formula": "Ba", "space_group": "Im-3m", "property": "surface energy and work function", "of": {"face": "(2 1 1)", "termination": "Ba, with Ba at 2.07 Å beneath it as cut"}, "method": {"name": "r²SCAN on a slab", "program": "dft", "known_error": "In our r²SCAN tests, work functions were 0.2 eV too low on average and up to 0.7 (37 faces of 16 crystals), and five elements' mean surface energies within 21% of measurement; compounds' are untested."}, "notes": ["The surface stress is rough: in our test on one face of a metal, it went from 0.8 to 1.9 N/m with the mesh and the thickness.", "The cut breaks 25.4 Ba–Ba (4.39 to 5.07 Å) bonds per nm², for the two new faces together.", "The slab is bare and stoichiometric. A learned potential (PET-OMat) chose its cut and starting positions, from which r²SCAN relaxed it. A reconstruction may have been missed, and no other thickness was tried."], "structure": {"cell": {"a": 5.067}, "sites": [["Ba", "2a", 0, 0, 0]], "relaxed_in": "r²SCAN", "starting_structure": "a measured one from the Crystallography Open Database", "slab": {"atoms": 8, "thickness_A": 16.5, "surface_cell": {"a": 4.39, "b": 7.17, "gamma": 90.0}}}, "values": {"surface_energy_J_per_m2": 0.4, "work_function_eV": 2.31, "tensile_surface_stress_averaged_over_directions_N_per_m": 0.0, "outer_atoms_move_out_from_slab_middle_A": {"Ba": -0.13}}, "measured": ["The measured work function is 2.52 eV, at room temperature, by Fowler's photoelectric method, on a distilled film (Jamison and Cashman, Physical Review, 1936).", "A measured value depends on the face, and on how clean and flat the surface was.", "Measured on Ba (Im-3m): work function 2.52 eV (approximate, photoelectric threshold).", "Measured on Ba (Im-3m): work function 2.48 eV (polycrystal, photoelectric).", "Measured on Ba (Im-3m): work function 2.51 eV."], "ground_state": {"method": "r²SCAN", "program": "dft", "energy_above_hull_meV_per_atom": 0, "magnetic_order": "none"}, "notes_on_the_results": {"notes": ["Another cut of this face gives 0.39 J/m²."]}, "run_times": {"this_property": ["The learned potential PET-OMat, first guess at the structure, which DFT may not use (1 atom): 9 s on 4 vCPUs (AMD EPYC).", "The learned potential PET-OMat, screening and relaxations of candidate slabs, 3 runs (at most 112 atoms): from 16 s (1 face) to 26 s (7 faces) on 16 vCPUs (AMD EPYC), summing to 59 s.", "r²SCAN relaxation in a fixed cell, 2 runs (cell with vacuum): 12 s (4 atoms, 81 k-points, 3 steps) and 21 s (6 atoms, 64 k-points, 4 steps) on 4 vCPUs (AMD EPYC).", "r²SCAN relaxation in a fixed cell, 3 runs (cell with vacuum): from 15 s (8 atoms, 54 k-points, 5 steps) to 23 s (16 atoms, 27 k-points, 4 steps) on 16 vCPUs (AMD EPYC), summing to 59 s.", "r²SCAN single point, 7 runs: from 11 s (1 atom, 3,211 k-points) to 42 s (2 atoms, 1,716 k-points) on 4 vCPUs (AMD EPYC), summing to 2.5 min.", "r²SCAN single point, 3 runs (cell with vacuum): from 13 s (8 atoms, 104 k-points) to 26 s (16 atoms, 52 k-points) on 16 vCPUs (AMD EPYC), summing to 54 s.", "Together these used 58 vCPU-minutes.", "These runs were for 5 cuts of its faces together."]}}